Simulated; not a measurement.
{"formula": "CuAuGa2Te4", "space_group": "I-42m", "property": "orbital make-up of the electronic states", "method": {"name": "r²SCAN+rVV10, with Löwdin's projections of the states", "program": "our DFT code", "known_error": "In our tests on 61 crystals, our DFT code and VASP agreed within 0.05 eV on a centre and 1 point on a share nine times in ten, but another choice of orbitals often changes a share by 10 to 60% of itself, and typically moves a centre by 0.1 eV, or by 0.3 for an early metal's d and 0.7 for a metal's p."}, "notes": ["Our DFT code projects the states on free atoms' orbitals, made orthogonal by Löwdin's method, and our own script averages over energy, so counts and shares are approximate.", "A shell's centre is the mean energy of the middle 80% of its filled states, over all its element's atoms, and its marks are the means around their 10% and 90% points. Its count includes its share of the bonds, so a formally empty shell has one too.", "Energies are from the Fermi level, and states are counted down to −12 eV, or −17 for Ga 4s, Ga 4p, Te 5s and Te 5p. A shell may have gaps between its marks, so its centre is a mean and needn't be a level. Weight in a distant band can pull a mark far out, and the centre too.", "Densities of states are of both spins, and are converged to about 5%, except beside narrow peaks and in dips. Those at the Fermi level are averaged over about 0.1 eV, so beside a steep edge they take in its tail.", "The rest of the states lies in shells that aren't named, such as most elements' outer s, or in no orbital, as between the atoms. Most metals' empty p shells aren't projected on, so their neighbours' counts and shares take in part of that weight.", "These states are calculated without spin–orbit coupling, which would split Au 5d and Te 5p.", "The remaining notes are on the crystal's structure and ground state.", "r²SCAN+rVV10 puts Cu's and Ag's filled d levels too high, so such a compound's gap is typically 0.6 to 1.1 eV too narrow, and can close."], "values": {"filled_shells": {"Cu 3d": {"electrons_per_atom": 9.8, "centre_eV": -2.64, "lower_mark_eV": -3.8, "upper_mark_eV": -1.5}, "Au 5d": {"electrons_per_atom": 9.7, "centre_eV": -4.23, "lower_mark_eV": -5.2, "upper_mark_eV": -2.0}, "Ga 4s": {"electrons_per_atom": 1.2, "centre_eV": -7.57, "lower_mark_eV": -12.6, "upper_mark_eV": -3.8}, "Ga 4p": {"electrons_per_atom": 1.9, "centre_eV": null, "lower_mark_eV": null, "upper_mark_eV": -2.0}, "Te 5s": {"electrons_per_atom": 1.7, "centre_eV": -12.09, "lower_mark_eV": -12.9, "upper_mark_eV": -7.7}, "Te 5p": {"electrons_per_atom": 4.4, "centre_eV": -3.6, "lower_mark_eV": -6.4, "upper_mark_eV": -1.0}}, "states_at_the_fermi_level_per_eV_per_atom": 0.013, "mean_states_per_eV_per_atom_in_ranges_from_the_fermi_level": {"−1.5 to 0 eV": 0.42, "−0.3 to 0 eV": 0.073, "0 to 0.3 eV": 0.012, "0 to 1.5 eV": 0.19}, "shares_at_the_fermi_level_percent": {"Te 5p": 67, "Cu 3d": 14, "Au 5d": 10, "Ga 4s": 3, "Ga 4p": 2, "Te 5s": 1, "the rest": 3}, "states_at_the_fermi_level_per_eV_per_atom_of_its_element": {"Cu 3d": 0.014, "Au 5d": 0.01, "Ga 4s": 0.002, "Ga 4p": 0.001, "Te 5s": 0.0, "Te 5p": 0.018}}, "structure": {"cell": {"a": 6.078, "c": 12.224}, "sites": [["Cu", "2a", 0, 0, 0], ["Au", "2b", 0, 0, 0.5], ["Ga", "4d", 0, 0.5, 0.25], ["Te", "8i", 0.2387, 0.2387, 0.1223]], "relaxed_in": "r²SCAN+rVV10", "starting_structure": "a calculated one from the Alexandria database"}, "ground_state": {"method": "r²SCAN+rVV10", "program": "our DFT code", "energy_above_hull_meV_per_atom": 35, "magnetic_order": "none"}, "notes_on_the_results": {"notes": ["Part of Ga 4p lies far down, among the s bands, which pull its lower mark down to −12.2 eV, and can pull its centre too, which comes out at −5.40 eV, so neither is given as a value.", "Within 1.5 eV of the Fermi level the density of states, per eV and atom and averaged over about 0.1 eV, is highest (0.63) at −1.35 eV. Within 1.5 eV of the Fermi level it is lowest (0.006) at +0.05 eV."]}, "run_times": {"this_property": ["Our DFT code, r²SCAN+rVV10 single point with density of states (8 atoms, 7×7×7 k-mesh, 12×12×12 k-mesh for the density of states): 37 s on 16 vCPUs (AMD EPYC)."]}}